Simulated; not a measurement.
{"formula": "Al2Mo3O12", "space_group": "Pbcn", "property": "point defect", "of": {"defect": "C on O's site", "site": ["O", "8d", 0.0208, 0.1796, 0.4239]}, "method": {"name": "HSE06 supercell at one k-point, with the atoms held where r²SCAN left them after a search in PBEsol, and corrected for its size", "program": "VASP 6.6.1, with our DFT code for the band gap and the permittivities, and pydefect 0.10.1 for the correction", "known_error": "Only two deep acceptors' levels were checked, which were 0.06 and 0.13 eV deeper than measured."}, "notes": ["The remaining notes are on the crystal's structure and ground state.", "In a wide-gap oxide of Ti, V, Nb, Ta, Mo or W, the gap in r²SCAN is typically 0 to 15% below the measured edge of absorption, by our tests."], "caution": "Some of these results are doubtful; see the notes after them.", "values": {"host_band_gap_eV": 5.28, "stable_charges": [4, 3, 2, 1, 0, -1, -2], "further_charges_may_be_stable": true, "transition_levels": [{"charges": "+4/+3", "above_valence_band_eV": 0.77, "below_conduction_band_eV": 4.51}, {"charges": "+3/+2", "above_valence_band_eV": 1.79, "below_conduction_band_eV": 3.5}, {"charges": "+2/+1", "above_valence_band_eV": 2.08, "below_conduction_band_eV": 3.2}, {"charges": "+1/0", "above_valence_band_eV": 3.48, "below_conduction_band_eV": 1.8}, {"charges": "0/-1", "above_valence_band_eV": 3.5, "below_conduction_band_eV": 1.79}, {"charges": "-1/-2", "above_valence_band_eV": 4.83, "below_conduction_band_eV": 0.45}]}, "structure": {"cell": {"a": 12.541, "b": 9.048, "c": 9.13}, "sites": [["Al", "8d", 0.1195, 0.2502, 0.0356], ["Mo", "4c", 0, 0.5242, 0.25], ["Mo", "8d", 0.1452, 0.1019, 0.3799], ["O", "8d", 0.0208, 0.1796, 0.4239], ["O", "8d", 0.0628, 0.3652, 0.8825], ["O", "8d", 0.0965, 0.4102, 0.1667], ["O", "8d", 0.1401, 0.0906, 0.9069], ["O", "8d", 0.1722, 0.1365, 0.1935], ["O", "8d", 0.2439, 0.1802, 0.4929]], "relaxed_in": "r²SCAN", "starting_structure": "a calculated one from the Materials Project"}, "ground_state": {"method": "r²SCAN", "program": "our DFT code", "energy_above_hull_meV_per_atom": 0, "magnetic_order": "none"}, "notes_on_the_results": {"notes": ["Charges from +4 to −2 were calculated, in a supercell of 68 atoms whose images lie 9.0 Å apart. There, at one mean-value k-point, away from Γ, VASP relaxed 22 defect structures with PBEsol, and then, with r²SCAN, the best at each charge that the defect held. A relaxation stops, often at its first step in the second functional, once it is predicted to gain under 4 meV more in the first or 8 meV in the second, and that gain is counted. One that runs out of steps may have up to 50 meV left. The size correction (after Kumagai and Oba) uses a static permittivity of 6.3 to 6.7 by axis. Of three sites it is on the one that is lowest at a charge of −2, by 0.11 and 0.21 eV in PBEsol. Its other charges were started only there, and on another site its levels may differ. Of the six sites that O has, only three were calculated.", "VASP then ran HSE06 on seven of the defect's structures and on the perfect cell, with the atoms held. Those are the states that were stable in r²SCAN or might become so, and the hybrid hasn't tested any other charge. The valence-band top is the perfect cell's highest level, moved by r²SCAN's step from its k-point to the true top, and the gap of 5.3 eV is HSE06's by our DFT code.", "As the Fermi level rises through the gap, the defect's charge goes from +4 to +3, then +2, then +1, then 0, then −1, then −2. (+4/+3) lies 0.77 eV above the valence-band top and 4.51 eV below the conduction-band bottom. (+3/+2) lies 1.79 eV above the valence-band top and 3.50 eV below the conduction-band bottom. (+2/+1) lies 2.08 eV above the valence-band top and 3.20 eV below the conduction-band bottom. (+1/0) lies 3.48 eV above the valence-band top and 1.80 eV below the conduction-band bottom. (0/−1) lies 3.50 eV above the valence-band top and 1.79 eV below the conduction-band bottom. (−1/−2) lies 4.83 eV above the valence-band top and 0.45 eV below the conduction-band bottom.", "Counting from the valence-band top, the study from r²SCAN's energies, in the same gap, has (+4/+3) at 0.62 eV; (+3/+2) at 1.64 eV; (+2/+1) at 1.97 eV; (+1/−1) at 3.46 eV; (−1/−2) at 4.82 eV.", "At a charge of −2, it has 1 Mo at 1.75 Å and 1 Al at 1.95 Å, where O had 1 Mo at 1.76 Å and 1 Al at 1.91 Å. At a charge of −1, with one unpaired electron and 52% of the atoms' spin on one C, it has 1 Mo at 1.82 Å and 1 Al at 2.00 Å, where O had 1 Mo at 1.76 Å and 1 Al at 1.91 Å. At a charge of 0, it has 1 O at 1.36 Å, 1 Mo at 1.92 Å and 1 Al at 2.02 Å, where O had 1 Mo at 1.76 Å and 1 Al at 1.91 Å, and lies 0.9 Å off the site, and one O atom has moved 0.9 Å off its site. At a charge of +1, with one unpaired electron and 74% of the atoms' spin on one C, one Mo and one O, it has 1 O at 1.33 Å and 1 Al at 2.03 Å, where O had 1 Mo at 1.76 Å and 1 Al at 1.91 Å (of which 1 Mo is now 2.07 Å away), and lies 0.8 Å off the site, and one O atom has moved 1.1 Å off its site. At a charge of +2, it has 1 O at 1.27 Å and 1 Al at 2.03 Å, where O had 1 Mo at 1.76 Å and 1 Al at 1.91 Å (of which 1 Mo is now 2.22 Å away), and lies 0.8 Å off the site, and one O atom has moved 1.1 Å off its site.", "At a charge of +4, HSE06 leaves a force of 0.9 eV/Å, net of any in the perfect cell, on an atom, so that state might gain up to some tenths of an eV by relaxing.", "No charge more positive than +4 was calculated, though it may reach one, so a level may be missing. Only the nearest neighbours are listed, so longer bonds may be left out.", "The charge 0 is stable by only 0.01 eV, which is within this method's error, so it may not be stable at all. In the study in r²SCAN, the last electron at a charge of −2 is bound hardly more deeply, if at all, than one that traps itself in the perfect crystal, which gains 0.88 eV with its self-interaction avoided. So it may belong or pass to the host, and that charge may not be stable. In such a compound of Mo, HSE06's gap may be too wide as well as too narrow, and the levels' depths err with it."]}, "run_times": {"this_property": ["Our DFT code, r²SCAN single point (68 atoms, 8 k-points): 30 s on 4 vCPUs (Intel Xeon).", "Our DFT code, HSE06 single point with band energies (68 atoms, 4 k-points, bands at 2 k-points): 4.0 min on 32 vCPUs (AMD EPYC).", "Our DFT code, r²SCAN single point with band energies (68 atoms, 24 k-points, bands at 4 k-points): 24 s on 16 vCPUs (AMD EPYC).", "Our DFT code, r²SCAN DFPT Γ-point phonons, permittivity and Born charges with their ground state (68 atoms, 8 k-points, further k-points of its own for the field's response): 5.5 min on 16 vCPUs (AMD EPYC).", "pydefect, finite-size charge corrections, 30 runs: 2 to 4 s each on 4 vCPUs, summing to 79 s.", "Its runs, timed or not, include those on the perfect crystal, and the semilocal search for the defect's structures."]}}